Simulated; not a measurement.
{"material": "amorphous Ta₆₅Zn₃₅ oxide", "family": "optical oxide films and glasses", "design": {"base": "Ta", "second": "Zn", "second_percent": 35, "third": null, "third_percent": 0, "fourth": null, "fourth_percent": 0}, "nominal_atomic_percent": {"O": 66.39, "Ta": 21.85, "Zn": 11.76}, "method": "One cell of this glass, which learned potentials quenched from the melt and DFT then relaxed. One cell's values scatter about the glass's. Springs kept the hot anions from pairing. So fast a quench leaves more disorder than a real glass has, and the composition may really crystallise or unmix. VASP then calculated the cells in r²SCAN+rVV10 at one k-point, without spin. A cell counts as relaxed if no force is over 0.15 eV/Å. A learned potential proposes how the ions follow a strain or a field, and directions in which it slides are pinned. That can leave one cell's modulus a fifth too high. The moduli are Voigt's averages, an upper bound. Neighbours are counted within 1.32 times the cation's usual distance to its three nearest anions, and their means are over the cations. The mean bond length averages each kind of bond's median. The formation energy is from the elements' crystals and molecules, whose runs had their own cutoff and k-meshes, with no correction. The electrons' responses are plain r²SCAN's. The spectrum is of independent electrons on a finer mesh, with the empty bands raised by HSE06's shift. Tauc's line is fitted where α is 30,000 to 200,000 per cm, and no gap is given where it ends well below the cells' lowest transitions. The index is at 633 nm, from ε∞ in a finite field, with that spectrum's dispersion.", "check_against_measurements": {"summary": "Against measurements on dense films and bulk glasses of oxides and oxynitrides, this method's mean error, and its root-mean-square error in a change, were: density 1% low and 5% (45 cases); Young's modulus 18% low and 21% (29 cases); index 1% high and 3% (34 cases); dielectric constant κ 3% low and 37% (76 cases); Tauc gap 13% low and 23% (31 cases, and 1 with no value). Over amorphous materials of all sorts, they were 1% high and 2% for 50 bond lengths, and 1% high and 13% for 53 coordination numbers. No formation energy or thermal conductivity was compared.", "properties": {"density": {"bar": "met", "least_change_taken_as_resolved": "12%"}, "Young's modulus": {"bar": "missed, with an error in a change of 21% (23% among films), against a bar of 11% and 64% for predicting no change", "least_change_taken_as_resolved": "26%"}, "refractive index": {"bar": "missed, with an error in a change of 4.1% among films, against a bar of 3.5% and 19% for predicting no change", "least_change_taken_as_resolved": "7%"}, "dielectric constant κ": {"bar": "missed, with an error in a change of 37% (45% among films), against a bar of 15% and 90% for predicting no change", "least_change_taken_as_resolved": "57%"}, "Tauc gap": {"bar": "missed, with an error in a change of 23%, against a bar of 9% and 39% for predicting no change", "least_change_taken_as_resolved": "26%"}, "mean bond length": {"bar": "missed, with an error in a change of 2.7% among films, against a bar of 2% and 22% for predicting no change", "least_change_taken_as_resolved": "4%"}, "mean coordination number": {"bar": "missed, with an error in a change of 13% (15% among films), against a bar of 10% and 69% for predicting no change", "least_change_taken_as_resolved": "17%"}}}, "atoms_in_the_cell": {"O": 67, "Ta": 22, "Zn": 12}, "density_g_per_cm3": 7.348, "youngs_modulus_gpa": 96.961, "mean_coordination": 5.147, "mean_bond_length_angstrom": 1.964, "formation_energy_ev_per_atom": -2.696, "static_dielectric_constant": 15.802, "refractive_index": 2.073, "tauc_gap_ev": 4.825, "bulk_modulus_gpa": 79.079, "shear_modulus_gpa": 37.418, "electronic_dielectric_constant": 4.135, "hse06_gap_between_levels_at_gamma_ev": 4.696, "failures": [], "structure_from_the_learned_potential": {"cubic_cell_side_angstrom": 10.96, "positions_angstrom": {"O": [[1.89, 7.241, 4.811], [3.925, 4.347, 8.699], [9.349, 5.157, 5.2], [9.408, 4.435, 10.671], [5.761, 1.936, 10.571], [10.462, 1.141, 8.498], [7.706, 7.251, 4.797], [3.17, 3.878, 6.376], [3.116, 10.223, 4.177], [1.076, 4.576, 4.492], [3.327, 1.653, 9.062], [9.346, 6.511, 8.969], [6.777, 4.803, 9.782], [0.16, 0.697, 2.583], [10.408, 2.386, 5.321], [3.558, 5.175, 3.842], [1.529, 10.778, 9.925], [10.299, 5.935, 2.164], [8.262, 1.474, 3.466], [5.576, 6.131, 2.56], [5.134, 3.438, 2.561], [5.603, 2.677, 7.934], [2.578, 1.711, 4.219], [1.906, 5.983, 9.941], [10.371, 3.473, 2.147], [3.285, 8.667, 1.704], [9.441, 0.843, 0.223], [7.928, 6.32, 0.95], [8.296, 0.091, 6.316], [3.753, 0.668, 1.458], [2.642, 3.476, 2.107], [7.774, 4.542, 3.162], [1.019, 2.112, 0.015], [7.754, 2.881, 1.255], [4.356, 4.078, 0.258], [4.184, 0.916, 6.212], [1.334, 3.491, 8.813], [2.292, 6.06, 1.756], [1.81, 1.532, 7.076], [6.99, 0.084, 1.255], [4.367, 6.552, 0.434], [5.428, 1.332, 3.617], [7.553, 5.103, 7.296], [5.699, 5.923, 5.195], [0.89, 8.192, 0.324], [6.835, 8.087, 10.156], [7.465, 8.787, 7.546], [0.393, 10.726, 5.206], [3.249, 6.535, 7.112], [9.885, 3.931, 7.661], [8.117, 2.555, 9.222], [3.087, 8.356, 9.604], [4.989, 10.064, 10.351], [1.066, 7.826, 7.997], [6.247, 9.365, 4.935], [6.894, 3.332, 5.131], [7.38, 0.034, 9.322], [8.935, 9.707, 4.011], [4.834, 9.03, 7.796], [1.023, 5.31, 6.846], [0.771, 8.712, 3.07], [9.363, 8.941, 0.908], [9.86, 9.314, 9.104], [2.448, 9.758, 6.68], [6.306, 8.637, 2.293], [4.223, 7.88, 4.337], [9.776, 8.346, 6.212]], "Ta": [[5.981, 7.459, 3.935], [6.276, 9.436, 9.042], [8.868, 4.831, 1.566], [10.204, 7.92, 8.022], [2.073, 0.386, 5.579], [5.391, 3.604, 9.738], [2.2, 5.034, 8.396], [10.662, 1.831, 1.28], [2.632, 8.568, 3.477], [8.593, 4.393, 8.948], [10.653, 4.075, 5.878], [3.878, 2.371, 7.352], [7.39, 5.162, 5.475], [1.155, 1.513, 9.072], [3.052, 8.339, 7.728], [2.557, 5.524, 5.309], [6.948, 2.701, 3.32], [7.981, 9.317, 5.773], [2.571, 7.38, 0.214], [4.059, 5.086, 1.868], [7.527, 1.347, 10.958], [3.707, 2.036, 2.739]], "Zn": [[10.612, 7.761, 1.807], [8.696, 7.615, 10.585], [3.41, 0.211, 10.471], [5.135, 10.874, 4.876], [9.853, 0.796, 4.316], [8.639, 0.958, 7.996], [5.198, 10.074, 1.372], [0.966, 4.732, 2.525], [10.693, 8.955, 4.605], [10.872, 9.83, 10.702], [8.127, 9.688, 2.223], [6.155, 7.175, 0.824]]}}, "structure_relaxed_by_dft": {"cubic_cell_side_angstrom": 10.967, "positions_angstrom": {"O": [[1.879, 7.308, 4.818], [3.959, 4.305, 8.736], [9.213, 5.107, 5.131], [9.593, 4.504, 10.622], [5.965, 2.0, 10.735], [10.503, 1.16, 8.414], [7.695, 7.246, 4.825], [3.152, 3.95, 6.442], [3.085, 10.26, 4.209], [1.052, 4.634, 4.495], [3.328, 1.672, 9.13], [9.388, 6.542, 9.001], [6.854, 4.753, 9.871], [10.808, 0.686, 2.547], [10.389, 2.409, 5.332], [3.541, 5.194, 3.858], [1.545, 10.784, 9.901], [10.318, 5.931, 2.198], [8.083, 1.495, 3.621], [5.632, 6.072, 2.642], [5.1, 3.408, 2.628], [5.623, 2.6, 8.012], [2.48, 1.73, 4.198], [1.991, 6.009, 9.933], [10.488, 3.495, 2.188], [3.252, 8.738, 1.671], [9.552, 0.502, 0.015], [7.955, 6.231, 0.954], [8.259, 0.118, 6.284], [3.772, 0.643, 1.439], [2.672, 3.489, 2.068], [7.702, 4.231, 2.863], [0.825, 2.119, 10.961], [8.486, 2.579, 0.968], [4.438, 4.111, 0.289], [4.155, 0.966, 6.245], [1.356, 3.512, 8.833], [2.301, 6.086, 1.75], [1.827, 1.598, 7.102], [7.072, 0.01, 1.221], [4.386, 6.602, 0.517], [5.3, 1.321, 3.73], [7.541, 5.341, 7.487], [5.626, 6.053, 5.34], [0.887, 8.218, 0.29], [6.836, 8.036, 10.135], [7.519, 8.744, 7.53], [0.357, 10.778, 5.222], [3.238, 6.57, 7.124], [9.875, 4.021, 7.616], [8.209, 2.553, 9.159], [3.118, 8.429, 9.632], [5.052, 10.097, 10.315], [1.073, 7.867, 8.005], [6.227, 9.356, 4.958], [6.823, 3.512, 5.349], [7.397, 0.004, 9.196], [8.912, 9.691, 4.003], [4.851, 9.0, 7.767], [1.003, 5.329, 6.844], [0.745, 8.749, 3.042], [9.326, 8.837, 0.902], [9.879, 9.367, 9.04], [2.455, 9.83, 6.721], [6.295, 8.612, 2.288], [4.194, 7.913, 4.254], [9.78, 8.366, 6.181]], "Ta": [[5.958, 7.479, 3.929], [6.289, 9.378, 9.004], [8.987, 4.754, 1.516], [10.202, 7.948, 8.005], [2.036, 0.442, 5.607], [5.462, 3.555, 9.786], [2.235, 5.036, 8.38], [10.406, 1.839, 1.219], [2.598, 8.625, 3.446], [8.656, 4.412, 8.99], [10.616, 4.122, 5.823], [3.856, 2.41, 7.42], [7.336, 5.364, 5.694], [1.144, 1.528, 9.113], [3.021, 8.375, 7.75], [2.535, 5.587, 5.328], [6.779, 2.735, 3.643], [7.988, 9.343, 5.757], [2.575, 7.415, 0.213], [4.076, 5.097, 1.89], [7.687, 1.148, 10.832], [3.665, 2.004, 2.732]], "Zn": [[10.63, 7.739, 1.783], [8.706, 7.526, 10.597], [3.404, 0.136, 10.462], [5.041, 10.812, 4.953], [9.794, 0.843, 4.288], [8.691, 1.009, 7.907], [5.248, 10.097, 1.338], [1.026, 4.706, 2.506], [10.699, 8.999, 4.594], [10.811, 9.87, 10.7], [8.143, 9.633, 2.208], [6.217, 7.109, 0.829]]}}, "run_times": ["melt and quench on the learned potential PET-MAD-S 1.6 (with VASP's single points, to correct its pressure), 6 runs (99 to 101 atoms): 4,077 to 11,780 s each on 4 vCPUs (AMD EPYC, Intel Xeon).", "r²SCAN+rVV10 relaxation in VASP, 6 runs (99 to 101 atoms): 1,154 to 2,786 s each on 16 vCPUs (AMD EPYC, Intel Xeon).", "r²SCAN response to a field in VASP, 4 runs (101 atoms): 1,913 to 4,194 s each on 16 vCPUs (AMD EPYC).", "r²SCAN+rVV10 force constants in VASP, 4 runs (101 atoms): 928 to 1,808 s each on 16 vCPUs (AMD EPYC, Intel Xeon).", "r²SCAN+rVV10 elastic constants in VASP, 6 runs (99 to 101 atoms): 1,846 to 3,113 s each on 16 vCPUs (AMD EPYC, Intel Xeon).", "HSE06 levels in VASP, 4 runs (101 atoms): 197 to 700 s each on 16 vCPUs (AMD EPYC, Intel Xeon).", "r²SCAN optical spectrum in VASP, 4 runs (101 atoms): 632 to 1,400 s each on 16 vCPUs (AMD EPYC, Intel Xeon).", "r²SCAN response to a field in VASP (again, by damped steps, as the Born charges had missed their sum rule) (101 atoms): 3,759 s on 16 vCPUs (Intel Xeon)."]}